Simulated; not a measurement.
{"formula": "NiRh2Sn4", "space_group": "R-3m", "property": "plasma frequency and Fermi velocity", "method": {"name": "r²SCAN", "program": "The DFT code and BoltzTraP2 26.3.1", "known_error": "In our tests on 28 metals, its plasma frequencies missed the measured ones by 13% in the median and were mostly too high, most of all in the magnets Fe and FeSn, at 1.7 and 2.6 times the measured."}, "notes": ["BoltzTraP2 interpolated the bands from 512 irreducible k-points. The sums over the Fermi surface are at 300 K, without spin–orbit coupling. The plasma frequency is Drude's, unscreened. All electrons are taken to have one mean free path λ, which isn't calculated. Correlations that make electrons heavier are left out."], "structure": {"cell": {"a": 4.119, "c": 27.878}, "sites": [["Ni", "3a", 0, 0, 0], ["Rh", "6c", 0, 0, 0.0942], ["Sn", "6c", 0, 0, 0.1995], ["Sn", "6c", 0, 0, 0.3767]], "relaxed_in": "r²SCAN", "starting_structure": "a calculated one from the Alexandria database"}, "values": {"plasma_frequency_eV": 5.32, "rms_fermi_velocity_1e5_m_per_s": 7.12, "resistivity_times_mean_free_path_1e-16_ohm_m2": 13.3, "lowest_plasma_frequency_eV": 3.29, "highest_plasma_frequency_eV": 6.08, "resistivity_times_mean_free_path_along_best_axis_1e-16_ohm_m2": 10.2, "resistivity_times_mean_free_path_along_worst_axis_1e-16_ohm_m2": 34.2}, "ground_state": {"method": "r²SCAN", "program": "dft", "energy_above_hull_meV_per_atom": 59, "magnetic_order": "none"}, "notes_on_the_results": {"notes": ["The plasma frequency is 6.08 eV in the ab plane and 3.29 along c, with a root mean square of 5.32. On their own k-mesh, these sums have 0.42 states per eV and atom at the Fermi level.", "The resistivity times λ is 10.2 × 10⁻¹⁶ Ω m² in the ab plane and 34.2 along c, with a harmonic mean of 13.3."]}, "run_times": {"this_property": ["r²SCAN single point with band energies (7 atoms, 392 k-points, bands at 72 k-points): 16 s on 4 vCPUs (Intel Xeon).", "r²SCAN single point with band energies, 4 runs (7 atoms, 392 k-points): from 8 s (bands at 198 k-points) to 14 s (bands at 512 k-points) on 16 vCPUs (AMD EPYC), summing to 49 s.", "BoltzTraP2, band interpolation and Boltzmann transport, 3 runs (7 atoms, 6 bands): from 6 s (72 irreducible k-points) to 10 s (512 irreducible k-points) on 4 vCPUs (AMD EPYC), summing to 22 s.", "Together these used 16 vCPU-minutes."]}}